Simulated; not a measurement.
{"material": "amorphous Hf₀.₇Ge₀.₃O₂ on 4H-SiC", "family": "amorphous insulators on GaN and silicon carbide", "design": {"channel": "4H-SiC", "host": "Hf", "guest": "Ge", "share": 0.3, "nitrogen": 0}, "what": "one periodic stack of amorphous Hf₀.₇Ge₀.₃O₂ and 4H-SiC(0001), with two interfaces", "formula": "Hf23C120Ge10H24O78Si120", "method": "Quenched from the melt with the learned potential PET-MAD, and partly relaxed in r²SCAN with the channel's inner planes held. The barriers use this stack's line-up, HSE06 edges for the channel, and dielectric-dependent PBE0 edges for the vibrating glass. The channel is two mirrored halves, whose backs are capped with hydrogen and face each other across a gap.", "check_against_measurements": {"summary": "Barriers for holes were compared with 18 photoemission values from three groups, mostly of simple oxides on GaN. A change of insulator within one group's values was 0.63 eV off, against 1.03 eV for predicting no change, but among the metal oxides alone it was hardly better than predicting no change. Barriers for electrons failed the same check (1.6 eV off, no better than no change), and oxynitrides, the interface's own dipole and the other properties are unchecked.", "properties": {"barrier for holes": {"bar": "missed, with an error in a change of 0.63 eV, where 0.5 was allowed and predicting no change gives 1.03", "least_change_taken_as_resolved": "0.65 eV"}}, "failed": {"barrier for electrons": "an error in a change of 1.63 eV, against a bar of 0.50 and 1.60 for predicting no change"}}, "known_limit": "Against 12 measured cases on GaN and SiC, ten of this method's conduction edges were within about 0.8 eV, as often high as low. MgO's was about 3 eV too low, and that of an oxide of Al and Ti 1.5 eV too high. So a change in the barrier for electrons between insulators was no better than predicting none.", "caveats": ["By our own rule, a cell is partly crystallised if its cations' strongest Bragg peak is over half a perfect crystal's. Glassy ones have 0.15 to 0.4 of it, and some lie between.", "The hybrid's gaps of these glasses can miss those of real films by about 2 eV either way. Silica's is 9.9 eV against a measured 8.9 (Afanas'ev and Stesmans, 2000), and MgO's barriers on GaN are 2.3 eV for holes and 0.1 for electrons, against a measured 1.2 and 2.8 (Supardan and colleagues, 2019)."], "against_photoemission": "This very pair wasn't compared. In the check's HfO₂ on 4H-SiC, the insulator's conduction edge over the channel's valence edge is 0.23 eV above one group's measured value, and the barrier for holes is 0.57 eV above one group's measured value. This design may miss by another amount.", "quench_ps": 13.8, "partly_crystallised": false, "strongest_bragg_peak_of_the_cations": 0.244, "barriers_ev": {"electrons": 0.65, "holes": 2.262}, "r2scan_gap_at_one_k_point_ev": 1.211, "largest_force_left_ev_angstrom": 1.062, "structure_from_learned_potential": {"lattice_angstrom": [[9.228, 5.328, 0.0], [-9.228, 5.328, 0.0], [0.0, 0.0, 45.207]], "sites_fractional": [["Si", 0.9967, 0.5027, 0.6081], ["Si", 0.1693, 0.837, 0.6056], ["Si", 0.0013, 0.002, 0.6071], ["Si", 0.1668, 0.3341, 0.6059], ["Si", 0.3345, 0.6723, 0.6071], ["Si", 0.3353, 0.1729, 0.6057], ["Si", 0.4992, 0.5009, 0.6058], ["Si", 0.6602, 0.8295, 0.6088], ["Si", 0.4999, 0.0056, 0.6068], ["Si", 0.6706, 0.3406, 0.6045], ["Si", 0.8376, 0.6726, 0.606], ["Si", 0.8348, 0.1672, 0.6078], ["C", 0.1665, 0.6679, 0.5931], ["C", 0.3349, 0.0051, 0.5923], ["C", 0.1668, 0.1682, 0.592], ["C", 0.3331, 0.5037, 0.5927], ["C", 0.5002, 0.8381, 0.5929], ["C", 0.5008, 0.3368, 0.5914], ["C", 0.6662, 0.6678, 0.5931], ["C", 0.8307, 0.9975, 0.5941], ["C", 0.6688, 0.1694, 0.5929], ["C", 0.8357, 0.5056, 0.5916], ["C", 0.0037, 0.8384, 0.5918], ["C", 0.0, 0.3357, 0.5934], ["Si", 0.1664, 0.6664, 0.551], ["Si", 0.3335, 0.0009, 0.5505], ["Si", 0.1664, 0.1664, 0.5505], ["Si", 0.3331, 0.5008, 0.5508], ["Si", 0.5004, 0.8344, 0.551], ["Si", 0.5, 0.3341, 0.5501], ["Si", 0.6665, 0.667, 0.551], ["Si", 0.8324, 0.999, 0.5515], ["Si", 0.6672, 0.1666, 0.5509], ["Si", 0.8341, 0.5012, 0.5504], ["Si", 0.0007, 0.8344, 0.5505], ["Si", 0.9998, 0.3338, 0.5512], ["C", 0.1667, 0.5, 0.5367], ["C", 0.3333, 0.8333, 0.5367], ["C", 0.1667, 1.0, 0.5367], ["C", 0.3333, 0.3333, 0.5367], ["C", 0.5, 0.6667, 0.5367], ["C", 0.5, 0.1667, 0.5367], ["C", 0.6667, 0.5, 0.5367], ["C", 0.8333, 0.8333, 0.5367], ["C", 0.6667, 1.0, 0.5367], ["C", 0.8333, 0.3333, 0.5367], ["C", 0.0, 0.6667, 0.5367], ["C", 0.0, 0.1667, 0.5367], ["Si", 0.1667, 0.5, 0.4948], ["Si", 0.3333, 0.8333, 0.4948], ["Si", 0.1667, 1.0, 0.4948], ["Si", 0.3333, 0.3333, 0.4948], ["Si", 0.5, 0.6667, 0.4948], ["Si", 0.5, 0.1667, 0.4948], ["Si", 0.6667, 0.5, 0.4948], ["Si", 0.8333, 0.8333, 0.4948], ["Si", 0.6667, 1.0, 0.4948], ["Si", 0.8333, 0.3333, 0.4948], ["Si", 0.0, 0.6667, 0.4948], ["Si", 0.0, 0.1667, 0.4948], ["C", 0.1667, 0.6667, 0.4809], ["C", 0.3333, 0.0, 0.4809], ["C", 0.1667, 0.1667, 0.4809], ["C", 0.3333, 0.5, 0.4809], ["C", 0.5, 0.8333, 0.4809], ["C", 0.5, 0.3333, 0.4809], ["C", 0.6667, 0.6667, 0.4809], ["C", 0.8333, 0.0, 0.4809], ["C", 0.6667, 0.1667, 0.4809], ["C", 0.8333, 0.5, 0.4809], ["C", 0.0, 0.8333, 0.4809], ["C", 0.0, 0.3333, 0.4809], ["Si", 0.1667, 0.6667, 0.4391], ["Si", 0.3333, 0.0, 0.4391], ["Si", 0.1667, 0.1667, 0.4391], ["Si", 0.3333, 0.5, 0.4391], ["Si", 0.5, 0.8333, 0.4391], ["Si", 0.5, 0.3333, 0.4391], ["Si", 0.6667, 0.6667, 0.4391], ["Si", 0.8333, 0.0, 0.4391], ["Si", 0.6667, 0.1667, 0.4391], ["Si", 0.8333, 0.5, 0.4391], ["Si", 0.0, 0.8333, 0.4391], ["Si", 0.0, 0.3333, 0.4391], ["C", 1.0, 0.5, 0.4253], ["C", 0.1667, 0.8333, 0.4253], ["C", 0.0, 0.0, 0.4253], ["C", 0.1667, 0.3333, 0.4253], ["C", 0.3333, 0.6667, 0.4253], ["C", 0.3333, 0.1667, 0.4253], ["C", 0.5, 0.5, 0.4253], ["C", 0.6667, 0.8333, 0.4253], ["C", 0.5, 1.0, 0.4253], ["C", 0.6667, 0.3333, 0.4253], ["C", 0.8333, 0.6667, 0.4253], ["C", 0.8333, 0.1667, 0.4253], ["Si", 1.0, 0.5, 0.3834], ["Si", 0.1667, 0.8333, 0.3834], ["Si", 0.0, 0.0, 0.3834], ["Si", 0.1667, 0.3333, 0.3834], ["Si", 0.3333, 0.6667, 0.3834], ["Si", 0.3333, 0.1667, 0.3834], ["Si", 0.5, 0.5, 0.3834], ["Si", 0.6667, 0.8333, 0.3834], ["Si", 0.5, 1.0, 0.3834], ["Si", 0.6667, 0.3333, 0.3834], ["Si", 0.8333, 0.6667, 0.3834], ["Si", 0.8333, 0.1667, 0.3834], ["C", 0.1667, 0.6667, 0.3695], ["C", 0.3333, 0.0, 0.3695], ["C", 0.1667, 0.1667, 0.3695], ["C", 0.3333, 0.5, 0.3695], ["C", 0.5, 0.8333, 0.3695], ["C", 0.5, 0.3333, 0.3695], ["C", 0.6667, 0.6667, 0.3695], ["C", 0.8333, 0.0, 0.3695], ["C", 0.6667, 0.1667, 0.3695], ["C", 0.8333, 0.5, 0.3695], ["C", 0.0, 0.8333, 0.3695], ["C", 0.0, 0.3333, 0.3695], ["H", 0.1667, 0.6667, 0.3458], ["H", 0.3333, 0.0, 0.3458], ["H", 0.1667, 0.1667, 0.3458], ["H", 0.3333, 0.5, 0.3458], ["H", 0.5, 0.8333, 0.3458], ["H", 0.5, 0.3333, 0.3458], ["H", 0.6667, 0.6667, 0.3458], ["H", 0.8333, 0.0, 0.3458], ["H", 0.6667, 0.1667, 0.3458], ["H", 0.8333, 0.5, 0.3458], ["H", 0.0, 0.8333, 0.3458], ["H", 0.0, 0.3333, 0.3458], ["Si", 0.0027, 0.5044, 0.0001], ["Si", 0.1683, 0.8373, 0.9985], ["Si", 0.9959, 0.9984, 0.0012], ["Si", 0.1623, 0.3338, 0.9983], ["Si", 0.3357, 0.6737, 0.9989], ["Si", 0.3306, 0.1691, 0.9991], ["Si", 0.5003, 0.5033, 0.001], ["Si", 0.6648, 0.8337, 0.9995], ["Si", 0.5, 0.0014, 0.9997], ["Si", 0.6663, 0.3308, 0.0015], ["Si", 0.8293, 0.6589, 0.9978], ["Si", 0.8336, 0.1702, 0.0007], ["C", 0.1694, 0.6718, 0.0136], ["C", 0.3334, 0.003, 0.0134], ["C", 0.1647, 0.1683, 0.014], ["C", 0.3315, 0.5025, 0.0128], ["C", 0.5002, 0.836, 0.0144], ["C", 0.4989, 0.3345, 0.0139], ["C", 0.6688, 0.668, 0.0139], ["C", 0.8308, 0.0008, 0.0142], ["C", 0.665, 0.1652, 0.0149], ["C", 0.8331, 0.4987, 0.0143], ["C", 0.9972, 0.8289, 0.0128], ["C", 0.0003, 0.3366, 0.0143], ["Si", 0.1676, 0.668, 0.0552], ["Si", 0.3331, 0.0003, 0.0552], ["Si", 0.1665, 0.1674, 0.0554], ["Si", 0.3325, 0.5005, 0.055], ["Si", 0.4999, 0.8338, 0.0555], ["Si", 0.4994, 0.3332, 0.0556], ["Si", 0.6677, 0.6672, 0.0554], ["Si", 0.8326, 0.0, 0.0556], ["Si", 0.6662, 0.166, 0.056], ["Si", 0.8335, 0.5001, 0.0556], ["Si", 0.9993, 0.8317, 0.055], ["Si", 0.0003, 0.3339, 0.0556], ["C", 0.1667, 0.5, 0.0695], ["C", 0.3333, 0.8333, 0.0695], ["C", 0.1667, 1.0, 0.0695], ["C", 0.3333, 0.3333, 0.0695], ["C", 0.5, 0.6667, 0.0695], ["C", 0.5, 0.1667, 0.0695], ["C", 0.6667, 0.5, 0.0695], ["C", 0.8333, 0.8333, 0.0695], ["C", 0.6667, 1.0, 0.0695], ["C", 0.8333, 0.3333, 0.0695], ["C", 0.0, 0.6667, 0.0695], ["C", 0.0, 0.1667, 0.0695], ["Si", 0.1667, 0.5, 0.1114], ["Si", 0.3333, 0.8333, 0.1114], ["Si", 0.1667, 1.0, 0.1114], ["Si", 0.3333, 0.3333, 0.1114], ["Si", 0.5, 0.6667, 0.1114], ["Si", 0.5, 0.1667, 0.1114], ["Si", 0.6667, 0.5, 0.1114], ["Si", 0.8333, 0.8333, 0.1114], ["Si", 0.6667, 1.0, 0.1114], ["Si", 0.8333, 0.3333, 0.1114], ["Si", 0.0, 0.6667, 0.1114], ["Si", 0.0, 0.1667, 0.1114], ["C", 0.1667, 0.6667, 0.1253], ["C", 0.3333, 0.0, 0.1253], ["C", 0.1667, 0.1667, 0.1253], ["C", 0.3333, 0.5, 0.1253], ["C", 0.5, 0.8333, 0.1253], ["C", 0.5, 0.3333, 0.1253], ["C", 0.6667, 0.6667, 0.1253], ["C", 0.8333, 0.0, 0.1253], ["C", 0.6667, 0.1667, 0.1253], ["C", 0.8333, 0.5, 0.1253], ["C", 0.0, 0.8333, 0.1253], ["C", 0.0, 0.3333, 0.1253], ["Si", 0.1667, 0.6667, 0.1671], ["Si", 0.3333, 0.0, 0.1671], ["Si", 0.1667, 0.1667, 0.1671], ["Si", 0.3333, 0.5, 0.1671], ["Si", 0.5, 0.8333, 0.1671], ["Si", 0.5, 0.3333, 0.1671], ["Si", 0.6667, 0.6667, 0.1671], ["Si", 0.8333, 0.0, 0.1671], ["Si", 0.6667, 0.1667, 0.1671], ["Si", 0.8333, 0.5, 0.1671], ["Si", 0.0, 0.8333, 0.1671], ["Si", 0.0, 0.3333, 0.1671], ["C", 1.0, 0.5, 0.1809], ["C", 0.1667, 0.8333, 0.1809], ["C", 0.0, 0.0, 0.1809], ["C", 0.1667, 0.3333, 0.1809], ["C", 0.3333, 0.6667, 0.1809], ["C", 0.3333, 0.1667, 0.1809], ["C", 0.5, 0.5, 0.1809], ["C", 0.6667, 0.8333, 0.1809], ["C", 0.5, 1.0, 0.1809], ["C", 0.6667, 0.3333, 0.1809], ["C", 0.8333, 0.6667, 0.1809], ["C", 0.8333, 0.1667, 0.1809], ["Si", 1.0, 0.5, 0.2228], ["Si", 0.1667, 0.8333, 0.2228], ["Si", 0.0, 0.0, 0.2228], ["Si", 0.1667, 0.3333, 0.2228], ["Si", 0.3333, 0.6667, 0.2228], ["Si", 0.3333, 0.1667, 0.2228], ["Si", 0.5, 0.5, 0.2228], ["Si", 0.6667, 0.8333, 0.2228], ["Si", 0.5, 1.0, 0.2228], ["Si", 0.6667, 0.3333, 0.2228], ["Si", 0.8333, 0.6667, 0.2228], ["Si", 0.8333, 0.1667, 0.2228], ["C", 0.1667, 0.6667, 0.2367], ["C", 0.3333, 0.0, 0.2367], ["C", 0.1667, 0.1667, 0.2367], ["C", 0.3333, 0.5, 0.2367], ["C", 0.5, 0.8333, 0.2367], ["C", 0.5, 0.3333, 0.2367], ["C", 0.6667, 0.6667, 0.2367], ["C", 0.8333, 0.0, 0.2367], ["C", 0.6667, 0.1667, 0.2367], ["C", 0.8333, 0.5, 0.2367], ["C", 0.0, 0.8333, 0.2367], ["C", 0.0, 0.3333, 0.2367], ["H", 0.1667, 0.6667, 0.2604], ["H", 0.3333, 0.0, 0.2604], ["H", 0.1667, 0.1667, 0.2604], ["H", 0.3333, 0.5, 0.2604], ["H", 0.5, 0.8333, 0.2604], ["H", 0.5, 0.3333, 0.2604], ["H", 0.6667, 0.6667, 0.2604], ["H", 0.8333, 0.0, 0.2604], ["H", 0.6667, 0.1667, 0.2604], ["H", 0.8333, 0.5, 0.2604], ["H", 0.0, 0.8333, 0.2604], ["H", 0.0, 0.3333, 0.2604], ["O", 0.3186, 0.1691, 0.9632], ["O", 0.0435, 0.4443, 0.7892], ["O", 0.6713, 0.3468, 0.6401], ["O", 0.1497, 0.675, 0.6901], ["Hf", 0.6755, 0.1584, 0.9332], ["O", 0.4822, 0.4939, 0.6426], ["O", 0.2723, 0.3014, 0.7948], ["O", 0.7504, 0.5398, 0.9041], ["Hf", 0.5978, 0.4269, 0.9347], ["Hf", 0.241, 0.4759, 0.7831], ["Hf", 0.5578, 0.8518, 0.8407], ["O", 0.5554, 0.4228, 0.7727], ["O", 0.5166, 0.9956, 0.9074], ["Ge", 0.4781, 0.7837, 0.7669], ["Hf", 0.6797, 0.1188, 0.7273], ["O", 0.1388, 0.4298, 0.8967], ["O", 0.7591, 0.7263, 0.749], ["O", 0.8868, 0.6588, 0.6976], ["Hf", 0.1448, 0.0318, 0.9366], ["O", 0.556, 0.2445, 0.9148], ["O", 0.3432, 0.4912, 0.685], ["O", 0.6496, 0.8201, 0.9643], ["O", 0.7609, 0.9652, 0.8577], ["O", 0.9995, 0.5076, 0.7316], ["Hf", 0.3323, 0.8493, 0.6757], ["O", 0.9943, 0.1144, 0.8157], ["O", 0.0147, 0.5251, 0.9647], ["O", 0.4792, 0.4893, 0.9104], ["O", 0.9848, 0.8548, 0.9126], ["O", 0.5028, 0.0041, 0.9632], ["O", 0.1234, 0.7041, 0.9073], ["O", 0.6885, 0.577, 0.8305], ["Hf", 0.0167, 0.2926, 0.9265], ["O", 0.4785, 0.6292, 0.7829], ["O", 0.4924, 0.6417, 0.8582], ["O", 0.4928, 0.0395, 0.7003], ["O", 0.8443, 0.1632, 0.6436], ["O", 0.5075, 0.5114, 0.9649], ["O", 0.146, 0.3324, 0.9628], ["Hf", 0.0918, 0.8371, 0.876], ["O", 0.437, 0.2844, 0.6923], ["O", 0.9085, 0.8089, 0.8029], ["Ge", 0.9914, 0.7028, 0.8088], ["Ge", 0.8761, 0.9349, 0.8261], ["O", 0.4221, 0.7451, 0.6962], ["O", 0.352, 0.1959, 0.6423], ["O", 0.5269, 0.0329, 0.8472], ["Hf", 0.0098, 0.836, 0.6691], ["O", 0.4875, 0.0158, 0.6435], ["O", 0.6845, 0.7756, 0.9074], ["O", 0.4758, 0.8736, 0.7998], ["Hf", 0.5152, 0.6743, 0.9334], ["O", 0.0041, 0.6757, 0.8467], ["O", 0.9114, 0.9119, 0.6963], ["Hf", 0.6787, 0.6298, 0.7881], ["O", 0.1799, 0.8525, 0.962], ["O", 0.7604, 0.2687, 0.759], ["O", 0.2159, 0.9626, 0.6933], ["Hf", 0.8585, 0.9546, 0.8961], ["O", 0.4963, 0.3134, 0.8635], ["Ge", 0.9128, 0.4377, 0.7655], ["Hf", 0.2193, 0.5419, 0.7138], ["O", 0.3028, 0.1463, 0.7464], ["O", 0.4091, 0.1314, 0.7979], ["O", 0.8149, 0.6233, 0.9617], ["O", 0.2091, 0.3994, 0.7432], ["O", 0.3486, 0.6906, 0.6435], ["O", 0.9575, 0.9098, 0.8598], ["Hf", 0.3343, 0.8451, 0.9299], ["O", 0.6013, 0.9246, 0.7462], ["O", 0.2999, 0.6704, 0.7541], ["O", 0.859, 0.6951, 0.6412], ["O", 0.6352, 0.8061, 0.6448], ["O", 0.6596, 0.319, 0.9656], ["Hf", 0.5524, 0.2073, 0.6704], ["O", 0.3813, 0.7075, 0.9079], ["O", 0.0079, 0.0037, 0.6436], ["O", 0.8308, 0.1808, 0.9652], ["Ge", 0.3972, 0.2612, 0.7772], ["O", 0.2137, 0.4406, 0.832], ["Hf", 0.4511, 0.1156, 0.8777], ["O", 0.3245, 0.7596, 0.8485], ["Ge", 0.7818, 0.7397, 0.7117], ["O", 0.8185, 0.1121, 0.9117], ["O", 0.2593, 0.993, 0.8525], ["O", 0.3494, 0.696, 0.9628], ["Ge", 0.2768, 0.134, 0.7093], ["O", 0.9921, 0.9918, 0.9659], ["Hf", 0.9371, 0.5801, 0.9295], ["Hf", 0.3433, 0.9446, 0.8163], ["O", 0.6163, 0.6522, 0.6944], ["O", 0.864, 0.3693, 0.9211], ["Ge", 0.4963, 0.6672, 0.6694], ["O", 0.7305, 0.3037, 0.696], ["O", 0.9796, 0.5032, 0.6434], ["O", 0.2743, 0.9892, 0.9079], ["O", 0.0424, 0.3735, 0.6892], ["Ge", 0.1747, 0.2352, 0.8339], ["Hf", 0.6003, 0.5235, 0.8689], ["Hf", 0.9704, 0.1629, 0.6765], ["O", 0.1705, 0.3172, 0.6421], ["Ge", 0.3257, 0.3379, 0.6643], ["O", 0.8665, 0.5584, 0.7854], ["Hf", 0.2788, 0.5741, 0.8675], ["Hf", 0.9312, 0.4877, 0.6869], ["O", 0.178, 0.8438, 0.642], ["O", 0.6962, 0.8329, 0.8101], ["O", 0.1667, 0.8005, 0.7957], ["O", 0.176, 0.2005, 0.6905], ["O", 0.0693, 0.1358, 0.9123], ["O", 0.8316, 0.1066, 0.7082]]}, "structure_after_r2scan": {"lattice_angstrom": [[9.228, 5.328, 0.0], [-9.228, 5.328, 0.0], [0.0, 0.0, 45.207]], "sites_fractional": [["Si", 0.9967, 0.4994, 0.6075], ["Si", 0.1686, 0.8327, 0.6051], ["Si", 0.0004, 0.9987, 0.6066], ["Si", 0.1676, 0.3317, 0.6053], ["Si", 0.3338, 0.6689, 0.6064], ["Si", 0.3355, 0.1697, 0.605], ["Si", 0.5002, 0.4991, 0.605], ["Si", 0.6604, 0.8266, 0.6082], ["Si", 0.4997, 0.002, 0.606], ["Si", 0.6699, 0.3372, 0.6048], ["Si", 0.836, 0.6691, 0.6056], ["Si", 0.8349, 0.1655, 0.6069], ["C", 0.1658, 0.6647, 0.5927], ["C", 0.3342, 0.0018, 0.5922], ["C", 0.1664, 0.1651, 0.5919], ["C", 0.3336, 0.5011, 0.5925], ["C", 0.5004, 0.8353, 0.5927], ["C", 0.5013, 0.3345, 0.5914], ["C", 0.6664, 0.6659, 0.5927], ["C", 0.8307, 0.9955, 0.5939], ["C", 0.6684, 0.1672, 0.5929], ["C", 0.8347, 0.5024, 0.5917], ["C", 0.0031, 0.8354, 0.5919], ["C", 0.0008, 0.3337, 0.5931], ["Si", 0.1661, 0.6657, 0.5507], ["Si", 0.3333, 0.0003, 0.5504], ["Si", 0.1663, 0.1657, 0.5503], ["Si", 0.333, 0.5004, 0.5505], ["Si", 0.5004, 0.834, 0.5508], ["Si", 0.5003, 0.3338, 0.55], ["Si", 0.6665, 0.6665, 0.5507], ["Si", 0.8322, 0.9984, 0.5513], ["Si", 0.6671, 0.1663, 0.5507], ["Si", 0.8337, 0.5006, 0.5504], ["Si", 0.0007, 0.834, 0.5504], ["Si", 0.0001, 0.3336, 0.5509], ["C", 0.1667, 0.5, 0.5367], ["C", 0.3333, 0.8333, 0.5367], ["C", 0.1667, 1.0, 0.5367], ["C", 0.3333, 0.3333, 0.5367], ["C", 0.5, 0.6667, 0.5367], ["C", 0.5, 0.1667, 0.5367], ["C", 0.6667, 0.5, 0.5367], ["C", 0.8333, 0.8333, 0.5367], ["C", 0.6667, 1.0, 0.5367], ["C", 0.8333, 0.3333, 0.5367], ["C", 0.0, 0.6667, 0.5367], ["C", 0.0, 0.1667, 0.5367], ["Si", 0.1667, 0.5, 0.4948], ["Si", 0.3333, 0.8333, 0.4948], ["Si", 0.1667, 1.0, 0.4948], ["Si", 0.3333, 0.3333, 0.4948], ["Si", 0.5, 0.6667, 0.4948], ["Si", 0.5, 0.1667, 0.4948], ["Si", 0.6667, 0.5, 0.4948], ["Si", 0.8333, 0.8333, 0.4948], ["Si", 0.6667, 1.0, 0.4948], ["Si", 0.8333, 0.3333, 0.4948], ["Si", 0.0, 0.6667, 0.4948], ["Si", 0.0, 0.1667, 0.4948], ["C", 0.1667, 0.6667, 0.4809], ["C", 0.3333, 0.0, 0.4809], ["C", 0.1667, 0.1667, 0.4809], ["C", 0.3333, 0.5, 0.4809], ["C", 0.5, 0.8333, 0.4809], ["C", 0.5, 0.3333, 0.4809], ["C", 0.6667, 0.6667, 0.4809], ["C", 0.8333, 0.0, 0.4809], ["C", 0.6667, 0.1667, 0.4809], ["C", 0.8333, 0.5, 0.4809], ["C", 0.0, 0.8333, 0.4809], ["C", 0.0, 0.3333, 0.4809], ["Si", 0.1667, 0.6667, 0.4391], ["Si", 0.3333, 0.0, 0.4391], ["Si", 0.1667, 0.1667, 0.4391], ["Si", 0.3333, 0.5, 0.4391], ["Si", 0.5, 0.8333, 0.4391], ["Si", 0.5, 0.3333, 0.4391], ["Si", 0.6667, 0.6667, 0.4391], ["Si", 0.8333, 0.0, 0.4391], ["Si", 0.6667, 0.1667, 0.4391], ["Si", 0.8333, 0.5, 0.4391], ["Si", 0.0, 0.8333, 0.4391], ["Si", 0.0, 0.3333, 0.4391], ["C", 1.0, 0.5, 0.4253], ["C", 0.1667, 0.8333, 0.4253], ["C", 0.0, 0.0, 0.4253], ["C", 0.1667, 0.3333, 0.4253], ["C", 0.3333, 0.6667, 0.4253], ["C", 0.3333, 0.1667, 0.4253], ["C", 0.5, 0.5, 0.4253], ["C", 0.6667, 0.8333, 0.4253], ["C", 0.5, 1.0, 0.4253], ["C", 0.6667, 0.3333, 0.4253], ["C", 0.8333, 0.6667, 0.4253], ["C", 0.8333, 0.1667, 0.4253], ["Si", 1.0, 0.5, 0.3834], ["Si", 0.1667, 0.8333, 0.3834], ["Si", 0.0, 0.0, 0.3834], ["Si", 0.1667, 0.3333, 0.3834], ["Si", 0.3333, 0.6667, 0.3834], ["Si", 0.3333, 0.1667, 0.3834], ["Si", 0.5, 0.5, 0.3834], ["Si", 0.6667, 0.8333, 0.3834], ["Si", 0.5, 1.0, 0.3834], ["Si", 0.6667, 0.3333, 0.3834], ["Si", 0.8333, 0.6667, 0.3834], ["Si", 0.8333, 0.1667, 0.3834], ["C", 0.1667, 0.6667, 0.3695], ["C", 0.3333, 0.0, 0.3695], ["C", 0.1667, 0.1667, 0.3695], ["C", 0.3333, 0.5, 0.3695], ["C", 0.5, 0.8333, 0.3695], ["C", 0.5, 0.3333, 0.3695], ["C", 0.6667, 0.6667, 0.3695], ["C", 0.8333, 0.0, 0.3695], ["C", 0.6667, 0.1667, 0.3695], ["C", 0.8333, 0.5, 0.3695], ["C", 0.0, 0.8333, 0.3695], ["C", 0.0, 0.3333, 0.3695], ["H", 0.1667, 0.6667, 0.3458], ["H", 0.3333, 0.0, 0.3458], ["H", 0.1667, 0.1667, 0.3458], ["H", 0.3333, 0.5, 0.3458], ["H", 0.5, 0.8333, 0.3458], ["H", 0.5, 0.3333, 0.3458], ["H", 0.6667, 0.6667, 0.3458], ["H", 0.8333, 0.0, 0.3458], ["H", 0.6667, 0.1667, 0.3458], ["H", 0.8333, 0.5, 0.3458], ["H", 0.0, 0.8333, 0.3458], ["H", 0.0, 0.3333, 0.3458], ["Si", 0.9998, 0.4977, 0.0004], ["Si", 0.1671, 0.8353, 0.9997], ["Si", 0.996, 0.9969, 0.0018], ["Si", 0.1615, 0.3302, 0.9986], ["Si", 0.3347, 0.6694, 0.0001], ["Si", 0.3319, 0.1682, 0.9991], ["Si", 0.5018, 0.5015, 0.0014], ["Si", 0.6642, 0.8305, 0.9997], ["Si", 0.4986, 0.9984, 0.0002], ["Si", 0.6675, 0.333, 0.0005], ["Si", 0.8346, 0.6615, 0.9989], ["Si", 0.8324, 0.1662, 0.001], ["C", 0.167, 0.6678, 0.0132], ["C", 0.3334, 0.0022, 0.0133], ["C", 0.166, 0.1663, 0.0136], ["C", 0.3317, 0.4992, 0.0127], ["C", 0.5, 0.8337, 0.0144], ["C", 0.4992, 0.3327, 0.0135], ["C", 0.6693, 0.6664, 0.0137], ["C", 0.8301, 0.998, 0.0141], ["C", 0.6646, 0.1654, 0.0139], ["C", 0.8332, 0.4972, 0.0144], ["C", 0.9991, 0.8304, 0.0138], ["C", 0.9995, 0.3322, 0.0144], ["Si", 0.1667, 0.6671, 0.0554], ["Si", 0.3332, 0.0006, 0.0554], ["Si", 0.1669, 0.167, 0.0554], ["Si", 0.3325, 0.4997, 0.0552], ["Si", 0.5001, 0.8335, 0.0557], ["Si", 0.4996, 0.3328, 0.0556], ["Si", 0.6678, 0.6669, 0.0555], ["Si", 0.8322, 0.9993, 0.0557], ["Si", 0.6662, 0.1664, 0.0557], ["Si", 0.8332, 0.4994, 0.0557], ["Si", 0.9997, 0.8321, 0.0555], ["Si", 1.0, 0.3331, 0.0557], ["C", 0.1667, 0.5, 0.0695], ["C", 0.3333, 0.8333, 0.0695], ["C", 0.1667, 1.0, 0.0695], ["C", 0.3333, 0.3333, 0.0695], ["C", 0.5, 0.6667, 0.0695], ["C", 0.5, 0.1667, 0.0695], ["C", 0.6667, 0.5, 0.0695], ["C", 0.8333, 0.8333, 0.0695], ["C", 0.6667, 1.0, 0.0695], ["C", 0.8333, 0.3333, 0.0695], ["C", 0.0, 0.6667, 0.0695], ["C", 0.0, 0.1667, 0.0695], ["Si", 0.1667, 0.5, 0.1114], ["Si", 0.3333, 0.8333, 0.1114], ["Si", 0.1667, 1.0, 0.1114], ["Si", 0.3333, 0.3333, 0.1114], ["Si", 0.5, 0.6667, 0.1114], ["Si", 0.5, 0.1667, 0.1114], ["Si", 0.6667, 0.5, 0.1114], ["Si", 0.8333, 0.8333, 0.1114], ["Si", 0.6667, 1.0, 0.1114], ["Si", 0.8333, 0.3333, 0.1114], ["Si", 0.0, 0.6667, 0.1114], ["Si", 0.0, 0.1667, 0.1114], ["C", 0.1667, 0.6667, 0.1253], ["C", 0.3333, 0.0, 0.1253], ["C", 0.1667, 0.1667, 0.1253], ["C", 0.3333, 0.5, 0.1253], ["C", 0.5, 0.8333, 0.1253], ["C", 0.5, 0.3333, 0.1253], ["C", 0.6667, 0.6667, 0.1253], ["C", 0.8333, 0.0, 0.1253], ["C", 0.6667, 0.1667, 0.1253], ["C", 0.8333, 0.5, 0.1253], ["C", 0.0, 0.8333, 0.1253], ["C", 0.0, 0.3333, 0.1253], ["Si", 0.1667, 0.6667, 0.1671], ["Si", 0.3333, 0.0, 0.1671], ["Si", 0.1667, 0.1667, 0.1671], ["Si", 0.3333, 0.5, 0.1671], ["Si", 0.5, 0.8333, 0.1671], ["Si", 0.5, 0.3333, 0.1671], ["Si", 0.6667, 0.6667, 0.1671], ["Si", 0.8333, 0.0, 0.1671], ["Si", 0.6667, 0.1667, 0.1671], ["Si", 0.8333, 0.5, 0.1671], ["Si", 0.0, 0.8333, 0.1671], ["Si", 0.0, 0.3333, 0.1671], ["C", 1.0, 0.5, 0.1809], ["C", 0.1667, 0.8333, 0.1809], ["C", 0.0, 0.0, 0.1809], ["C", 0.1667, 0.3333, 0.1809], ["C", 0.3333, 0.6667, 0.1809], ["C", 0.3333, 0.1667, 0.1809], ["C", 0.5, 0.5, 0.1809], ["C", 0.6667, 0.8333, 0.1809], ["C", 0.5, 1.0, 0.1809], ["C", 0.6667, 0.3333, 0.1809], ["C", 0.8333, 0.6667, 0.1809], ["C", 0.8333, 0.1667, 0.1809], ["Si", 1.0, 0.5, 0.2228], ["Si", 0.1667, 0.8333, 0.2228], ["Si", 0.0, 0.0, 0.2228], ["Si", 0.1667, 0.3333, 0.2228], ["Si", 0.3333, 0.6667, 0.2228], ["Si", 0.3333, 0.1667, 0.2228], ["Si", 0.5, 0.5, 0.2228], ["Si", 0.6667, 0.8333, 0.2228], ["Si", 0.5, 1.0, 0.2228], ["Si", 0.6667, 0.3333, 0.2228], ["Si", 0.8333, 0.6667, 0.2228], ["Si", 0.8333, 0.1667, 0.2228], ["C", 0.1667, 0.6667, 0.2367], ["C", 0.3333, 0.0, 0.2367], ["C", 0.1667, 0.1667, 0.2367], ["C", 0.3333, 0.5, 0.2367], ["C", 0.5, 0.8333, 0.2367], ["C", 0.5, 0.3333, 0.2367], ["C", 0.6667, 0.6667, 0.2367], ["C", 0.8333, 0.0, 0.2367], ["C", 0.6667, 0.1667, 0.2367], ["C", 0.8333, 0.5, 0.2367], ["C", 0.0, 0.8333, 0.2367], ["C", 0.0, 0.3333, 0.2367], ["H", 0.1667, 0.6667, 0.2604], ["H", 0.3333, 0.0, 0.2604], ["H", 0.1667, 0.1667, 0.2604], ["H", 0.3333, 0.5, 0.2604], ["H", 0.5, 0.8333, 0.2604], ["H", 0.5, 0.3333, 0.2604], ["H", 0.6667, 0.6667, 0.2604], ["H", 0.8333, 0.0, 0.2604], ["H", 0.6667, 0.1667, 0.2604], ["H", 0.8333, 0.5, 0.2604], ["H", 0.0, 0.8333, 0.2604], ["H", 0.0, 0.3333, 0.2604], ["O", 0.3317, 0.1772, 0.9611], ["O", 0.0543, 0.3975, 0.7882], ["O", 0.6692, 0.3383, 0.6407], ["O", 0.154, 0.6593, 0.6901], ["Hf", 0.6668, 0.1294, 0.9332], ["O", 0.4872, 0.4916, 0.6422], ["O", 0.26, 0.2638, 0.7943], ["O", 0.7023, 0.4878, 0.908], ["Hf", 0.5149, 0.3505, 0.9358], ["Hf", 0.2534, 0.4523, 0.7758], ["Hf", 0.5483, 0.8061, 0.8416], ["O", 0.5413, 0.373, 0.7749], ["O", 0.5021, 0.9557, 0.908], ["Ge", 0.4897, 0.7563, 0.7662], ["Hf", 0.6859, 0.0922, 0.7253], ["O", 0.1175, 0.402, 0.8987], ["O", 0.76, 0.6748, 0.75], ["O", 0.8873, 0.635, 0.6959], ["Hf", 0.1349, 0.0092, 0.9371], ["O", 0.5345, 0.199, 0.9143], ["O", 0.3516, 0.4807, 0.6845], ["O", 0.6465, 0.8131, 0.9639], ["O", 0.7594, 0.93, 0.856], ["O", 0.0039, 0.4872, 0.7326], ["Hf", 0.3354, 0.8367, 0.674], ["O", 0.9878, 0.0566, 0.8141], ["O", 0.9996, 0.4948, 0.9645], ["O", 0.4398, 0.4564, 0.909], ["O", 0.9749, 0.8369, 0.9139], ["O", 0.4951, 0.9942, 0.9634], ["O", 0.0948, 0.6696, 0.912], ["O", 0.6798, 0.5298, 0.8321], ["Hf", 0.0017, 0.2635, 0.9289], ["O", 0.4859, 0.5942, 0.7789], ["O", 0.4902, 0.6016, 0.8576], ["O", 0.4994, 0.0218, 0.6999], ["O", 0.8462, 0.1636, 0.6429], ["O", 0.5083, 0.5022, 0.9646], ["O", 0.1449, 0.3205, 0.9628], ["Hf", 0.0795, 0.7959, 0.8797], ["O", 0.4393, 0.2677, 0.6929], ["O", 0.9028, 0.7603, 0.8047], ["Ge", 0.98, 0.6498, 0.8127], ["Ge", 0.8594, 0.8738, 0.8285], ["O", 0.4282, 0.7336, 0.6947], ["O", 0.3526, 0.1903, 0.6419], ["O", 0.5119, 0.9824, 0.8474], ["Hf", 0.0072, 0.8262, 0.6679], ["O", 0.4871, 0.008, 0.643], ["O", 0.6723, 0.7469, 0.9059], ["O", 0.4673, 0.8233, 0.8004], ["Hf", 0.5157, 0.6583, 0.9351], ["O", 0.9907, 0.6309, 0.8505], ["O", 0.9197, 0.8877, 0.7003], ["Hf", 0.6761, 0.5839, 0.7892], ["O", 0.1813, 0.8536, 0.9629], ["O", 0.7708, 0.2336, 0.7587], ["O", 0.22, 0.9493, 0.6921], ["Hf", 0.8508, 0.9265, 0.8969], ["O", 0.4656, 0.2651, 0.8639], ["Ge", 0.9202, 0.4027, 0.7657], ["Hf", 0.2272, 0.5351, 0.7104], ["O", 0.2864, 0.1191, 0.7458], ["O", 0.3813, 0.0711, 0.797], ["O", 0.8411, 0.6416, 0.9633], ["O", 0.2155, 0.375, 0.7386], ["O", 0.3469, 0.6839, 0.6427], ["O", 0.9514, 0.8718, 0.8608], ["Hf", 0.3216, 0.82, 0.9329], ["O", 0.6125, 0.9014, 0.7467], ["O", 0.3098, 0.6469, 0.7524], ["O", 0.854, 0.6901, 0.641], ["O", 0.6376, 0.8011, 0.6445], ["O", 0.6617, 0.3308, 0.9636], ["Hf", 0.5572, 0.1944, 0.6706], ["O", 0.3689, 0.6783, 0.9095], ["O", 0.0043, 0.9973, 0.6438], ["O", 0.8266, 0.1674, 0.965], ["Ge", 0.3861, 0.2104, 0.7773], ["O", 0.1996, 0.3652, 0.8415], ["Hf", 0.436, 0.0694, 0.8781], ["O", 0.3149, 0.7019, 0.8493], ["Ge", 0.7882, 0.7132, 0.713], ["O", 0.8042, 0.0746, 0.9126], ["O", 0.244, 0.9393, 0.8526], ["O", 0.3474, 0.6855, 0.9635], ["Ge", 0.2754, 0.1184, 0.7079], ["O", 0.9943, 0.9924, 0.9661], ["Hf", 0.8953, 0.5351, 0.9326], ["Hf", 0.3283, 0.8878, 0.8177], ["O", 0.6243, 0.6433, 0.695], ["O", 0.8426, 0.3299, 0.9202], ["Ge", 0.5085, 0.6575, 0.6687], ["O", 0.7358, 0.2831, 0.6962], ["O", 0.9793, 0.497, 0.6431], ["O", 0.2605, 0.9573, 0.9078], ["O", 0.0495, 0.3652, 0.6881], ["Ge", 0.1336, 0.2101, 0.8242], ["Hf", 0.5843, 0.4765, 0.8706], ["Hf", 0.9776, 0.1594, 0.6734], ["O", 0.174, 0.3134, 0.6416], ["Ge", 0.329, 0.3279, 0.6632], ["O", 0.8623, 0.5054, 0.7887], ["Hf", 0.286, 0.5383, 0.8758], ["Hf", 0.9309, 0.4705, 0.6861], ["O", 0.1754, 0.8329, 0.6417], ["O", 0.6879, 0.7836, 0.8101], ["O", 0.1528, 0.7373, 0.7982], ["O", 0.1784, 0.1876, 0.6889], ["O", 0.0638, 0.115, 0.9115], ["O", 0.8342, 0.0828, 0.7046]]}, "definitions": "The barrier for holes is the channel's valence edge less the insulator's, and that for electrons is the insulator's conduction edge less the channel's. By our own rule, the glass's valence edge passes over one filled level for every 20 anions, which in oxides usually puts it 0.2 to 0.7 eV under the highest, and with nitrogen can put it further. Its conduction edge passes over up to as many empty levels that are spread over fewer than ten atoms.", "run_times": ["r²SCAN and HSE06 on the channel's crystal (8 atoms): 8 s on 16 vCPUs (Intel Xeon).", "melt, quench and vibrations of the glass with PET-MAD, 6 runs (102 atoms): 838 to 933 s each on 4 vCPUs (Intel Xeon).", "r²SCAN relaxation of the glass in the DFT code, 6 runs (102 atoms): 213 to 309 s each on 16 vCPUs (AMD EPYC).", "levels of the glass in the DFT code, once with HSE06 and twice with dielectric-dependent PBE0, 6 runs (102 atoms): 456 to 827 s each on 16 vCPUs (AMD EPYC, Intel Xeon).", "melt and quench of the insulator on the channel with PET-MAD, 10 runs (279 atoms): 1,202 to 2,588 s each on 16 vCPUs (AMD EPYC, Intel Xeon).", "r²SCAN relaxation of the stack in the DFT code, 10 runs (375 atoms): 225 to 1,147 s each on 16 vCPUs (Intel Xeon)."]}